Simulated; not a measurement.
{"title": "Selective deposition: a molecule's loss from a full layer of SiPh(OMe)₃ [trimethoxy(phenyl)silane] on amorphous HfO₂ with 6.7 OH per nm², by heat", "notation": "A star marks what is bound to the surface. Where an atom or a bond is called the face's, it may be the layer's.", "scope": "Only a few sorts of loss were searched, and “the by-product” is whatever leaves the layer. The molecule's going back as it came isn't among them. A step that takes a proton of the face's was tried only for a molecule with one nearby. No other isomer of what leaves was searched.", "series": [{"series": "Selective deposition: a molecule's loss from a layer of SiPh(OMe)₃ [trimethoxy(phenyl)silane] on each surface, by heat", "what_changes": "the surface"}, {"series": "Selective deposition: a molecule's loss from a layer of each inhibitor on amorphous HfO₂ with 6.7 OH per nm², by heat", "what_changes": "the inhibitor"}], "method": {"slab": "The slab was cut from a glass that the learned potential PET-MAD-S 1.6 quenched from the melt, and that r²SCAN+rVV10 relaxed to zero stress. Its lower part is held, and carries three split water molecules. That potential placed the water, and annealed the slab, and r²SCAN+rVV10 then chose among several forms. It carries a layer of SiC₈H₁₁O₂ from SiPh(OMe)₃, held by Si–O and O–Hf bonds, in place of some of the face's H (SiPh(OMe)₃ + H* → SiC₈H₁₁O₂* + CH₄O), with 3 in the cell, or 2.5 per nm². Learned potentials proposed that packing, and it's full by our own criterion. For each sort of loss up to three molecules were tried, from the half that the potential finds better held (or the nearest pairs, for a disulfide), and the easiest is given. A weaker one may go sooner, and the last ones later. For this record DFT relaxed all but the 49 held atoms of the slab's 168 (Hf₂₈Si₃C₂₄H₄₄O₆₉), in a periodic cell of 11.05 by 10.82 Å at 92° (1.19 nm²) that is 32.5 Å high.", "dft": "Plane-wave PAW DFT, with a cutoff of 540 eV (around which the plane waves fade out), the Γ point alone, Gaussian smearing of 0.01 eV and a dipole correction. Each gas is one molecule in a box, at the same cutoff. Structures were converged on r²SCAN+rVV10's own forces, to 0.03 eV/Å unless a doubt says otherwise, by our optimiser, in which a learned potential only chooses the next point. Each energy is then a single point with a search for lower electronic states, magnetic ones included. The values in HSE06-D3(BJ), optB88-vdW, rev-vdW-DF2 and ωB97M-V are such single points on r²SCAN+rVV10's structures, and not those methods' own minima or saddles.", "search_for_reactions": "The sorts of reaction were chosen by rule, from the molecule's groups and the face's sites. Each was searched with the potential PET-MAD (PET-MAD-S 1.6, learned from r²SCAN without spin), with D3(BJ) added, from many conformers at a few sites of each kind, by climbing from half-made bonds and by driving them. DFT followed the likeliest paths of the likeliest sorts, going by their tops and by how firmly their products are held. A product is its own path's, and a lower one may lie at another site. A saddle has a negative curvature in DFT, and was followed down on both sides. No barrier was searched for between the layer and a path's own start. A lower path, or another reaction altogether, may exist.", "warnings": "The optimiser's points go through the program's interface for dynamics, which can warn of a trajectory's energy whenever the search jumps to an unrelated structure. A real change of electronic state at a given structure shows against its single point, and is then listed as a doubt.", "states": "All of these are r²SCAN+rVV10's, unless a key names another method. An atom's number is its place in the cell, and a bonded neighbour is any atom within about 1.3 times the sum of the covalent radii, which at a saddle can be a mere contact. Energies count from the surface before the step, with any arriving gas far away. An imaginary wavenumber is from DFT's curvature along a direction that the optimiser's model gave, so its size is a lower limit. A slab's gap and edges are those of the whole thin slab at its k-points, surface states and underside included, so they aren't the material's own. Where a molecule has no bound empty level, its LUMO is a state of its box. The dipole is the whole cell's, and is positive where its positive end is on top. Positions are those of the molecule and the atoms that hold it, with the vacuum along +z."}, "known_errors": ["This method's transition states missed our check against measurements: r²SCAN+rVV10 put 18 of 19, mostly of small molecules on silicon and metals, lower against the gas than experiments do, and was off by 0.38 eV on average (76% of their mean size, or 3.7 decades in a rate at 250 °C), and rev-vdW-DF2 by 0.30 eV (59%). A second check judged r²SCAN+rVV10's mean errors by pass marks that we fixed beforehand. Its measurements are mostly of small molecules, and its desorptions mostly of weakly bound ones, near 200 K. The 55 free-energy barriers to desorption from metals were 22% off, mostly too high, which passes, but is no better than guessing one value for all (rev-vdW-DF2 was 30% off, mostly too low, and misses). Without Au and Ag r²SCAN+rVV10's error is 32%, which would miss. The 31 on bare oxides and graphite were 18% off, which passes (rev-vdW-DF2 was 29% off, and misses). The 20 prefactors of desorption were 1.5 decades off, mostly too high, which only just passes, but is no better than guessing one value for all. The 16 free-energy barriers to a first reaction on metals were 26% off, mostly too low, which misses (rev-vdW-DF2 was 26% off, mostly too low, and misses). The 14 free-energy barriers to a layer's decomposition on metals were 51% off, mostly too high, which misses, and is no better than guessing one value for all (rev-vdW-DF2 was 50% off, and misses). The worst was four times too high, in a perfect layer that left its fragments no free site, and 3 more layers gave no value. The 10 chances that a precursor reacts at a collision were 4.2 decades off, too high in 8, which misses, and is no better than guessing one value for all (rev-vdW-DF2 was 4.0 decades off, too high in 8, and misses). About half of those references are our estimates from the dose that saturates a face, whereas the calculation is for its best site. The 12 chances that H₂ or CH₄ reacts at a collision with a metal were 1.6 decades off, too high in 12, which passes (rev-vdW-DF2 was 1.0 decades off, too high in 10, and passes). The 43 full layers' densities were 27% off, which misses. On metals the outcome was right for 42 of 43 molecules that react on heating, and 18 of 27 that leave whole, which misses. Another 5 of its slowest cases hadn't ended. No rate was checked for a precursor of Mo, Ru or Hf, on a native oxide, or for any precursor on a layer.", "Outside the rates, energies are electronic ones, extrapolated to no smearing, with no zero-point, thermal or entropy terms and no spin–orbit coupling. They hold for this slab and coverage, and the slab's size wasn't varied for this case.", "The layer is one small, perfect patch, and its neighbours' rearranging adds noise to every energy. A molecule beside a gap, a step or an earlier loss may go much sooner. One that has made further bonds to the face or to its neighbours, which this layer leaves out, may go much later.", "These are calculated steps on ideal slabs, and no forecast of whether or where a film grows, even where the methods agree. A rule that we built on such steps called 22 of 50 published cases of selective deposition rightly (44%), where always saying “no selectivity” gets 25."], "doubts": ["This is one patch of 1.2 nm² of one glass, whose sites differ from each other and from other patches'.", "Some of these results are doubtful; see the notes after them."], "reactions": [{"sort": "leaving with a proton of the face's", "equation": "C₈H₁₁O₃Si* + H* → C₈H₁₂O₃Si", "reacting_bonds": {"where_the_path's_search_began": "with the proton of an OH bonded to two Hf, for the second molecule that was tried", "bonds_to_form": ["H100–O101"], "bonds_to_break": ["O70–H100"], "bonds_free_to_break_or_stay": ["O116–Hf71", "O101–Hf55"]}, "outcome": "One saddle was found on the path.", "doubts": ["Some of these results are doubtful; see the notes after them."], "values": [{"quantity": "energy of the highest saddle, from the surface before it", "eV": {"r²SCAN+rVV10": 1.23, "HSE06-D3(BJ)": 1.13, "optB88-vdW": 1.14, "rev-vdW-DF2": 1.1, "ωB97M-V": 1.26}, "agreement": "The slab's 5 methods with dispersion agree on the sign, and span 0.16 eV, or 13% of r²SCAN+rVV10's value."}, {"quantity": "reaction energy with all the products on the surface, from the surface before it", "eV": {"r²SCAN+rVV10": 0.81, "HSE06-D3(BJ)": 0.75, "optB88-vdW": 0.78, "rev-vdW-DF2": 0.72, "ωB97M-V": 0.86}, "agreement": "The slab's 5 methods with dispersion agree on the sign, and span 0.14 eV, or 17% of r²SCAN+rVV10's value."}, {"quantity": "reaction energy with the by-product in the gas, from the surface before it", "eV": {"r²SCAN+rVV10": 2.2, "HSE06-D3(BJ)": 2.23, "optB88-vdW": 2.36, "rev-vdW-DF2": 1.86, "ωB97M-V": 2.38}, "agreement": "The slab's 5 methods with dispersion agree on the sign, and span 0.52 eV, or 24% of r²SCAN+rVV10's value."}, {"quantity": "desorption energy of the by-product, which includes the surface's relaxation afterwards, with no barrier searched for", "eV": {"r²SCAN+rVV10": 1.39, "HSE06-D3(BJ)": 1.48, "optB88-vdW": 1.58, "rev-vdW-DF2": 1.14, "ωB97M-V": 1.52}, "agreement": "The slab's 5 methods with dispersion agree on the sign, and span 0.44 eV, or 32% of r²SCAN+rVV10's value."}], "states": [{"state": "the path's start", "is": "a minimum", "energy_eV": 0.37, "lengths_Å": {"H100–O101": 2.48, "O70–H100": 0.99, "O116–Hf71": 3.81, "O101–Hf55": 2.1}}, {"state": "the saddle", "is": "a saddle", "energy_eV": 1.23, "lengths_Å": {"H100–O101": 1.57, "O70–H100": 1.02, "O116–Hf71": 3.28, "O101–Hf55": 2.78}, "angles_deg": {"O70–H100–O101": 151, "Hf55–O101–H100": 56}, "imaginary_wavenumber_per_cm": 26, "bonded_neighbours_Å": {"Hf55": "O81 2.00, O70 2.04, O96 2.11, O72 2.13, O51 2.15, O94 2.21, H100 2.31", "O70": "H100 1.02, Hf55 2.04, Hf71 2.07", "Hf71": "O56 1.99, O80 2.06, O70 2.07, O98 2.08, O67 2.20, O61 2.26", "H100": "O70 1.02, Hf55 2.31", "O101": "Si103 1.59", "O116": "C115 1.43, Si103 1.66"}, "bader_charges_e": {"Hf55": 2.73, "O70": -1.33, "Hf71": 2.72, "H100": 0.63, "O101": -1.58, "O116": -1.42}, "gap_eV": {"r²SCAN+rVV10": 3.92, "HSE06-D3(BJ)": 4.97}, "dipole_e_Å": 0.76}, {"state": "the path's end", "is": "a minimum", "energy_eV": 0.81, "lengths_Å": {"H100–O101": 1.01, "O70–H100": 1.59, "O116–Hf71": 3.35, "O101–Hf55": 3.63}, "bonded_neighbours_Å": {"Hf55": "O70 1.97, O81 2.02, O72 2.15, O51 2.17, O94 2.24, O96 2.25, O44 2.34", "O70": "Hf55 1.97, Hf71 2.00", "Hf71": "O70 2.00, O56 2.02, O80 2.06, O98 2.08, O67 2.23, O61 2.32", "H100": "O101 1.01", "O101": "H100 1.01, Si103 1.62", "O116": "C115 1.43, Si103 1.63"}, "bader_charges_e": {"Hf55": 2.71, "O70": -1.31, "Hf71": 2.7, "H100": 0.65, "O101": -1.52, "O116": -1.43}, "gap_eV": {"r²SCAN+rVV10": 3.69, "HSE06-D3(BJ)": 4.74}, "dipole_e_Å": 0.86, "other_bonds_since_the_reactants": "O44–Hf55 and Hf84–O138 formed"}, {"state": "the surface after the step", "is": "a minimum", "bonded_neighbours_Å": {"Hf55": "O70 1.94, O81 2.04, O72 2.15, O51 2.18, O94 2.24, O96 2.30, O44 2.37", "O70": "Hf55 1.94, Hf71 1.97", "Hf71": "O70 1.97, O56 2.01, O80 2.07, O98 2.08, O67 2.25, O61 2.32"}, "bader_charges_e": {"Hf55": 2.7, "O70": -1.3, "Hf71": 2.69}, "gap_eV": {"r²SCAN+rVV10": 3.72, "HSE06-D3(BJ)": 4.76}, "band_edges_from_the_vacuum_eV": {"r²SCAN+rVV10": {"highest_filled": -4.98, "lowest_empty": -1.26}, "HSE06-D3(BJ)": {"highest_filled": -5.66, "lowest_empty": -0.91}}, "dipole_e_Å": 0.89, "other_bonds_since_the_reactants": "O44–Hf55 and Hf84–O138 formed"}, {"state": "the leaving gas", "is": "a molecule of SiC₈H₁₂O₃", "lengths_Å": {"H100–O101": 0.96}, "bonded_neighbours_Å": {"H100": "O101 0.96", "O101": "H100 0.96, Si103 1.63", "O116": "C115 1.42, Si103 1.63"}, "bader_charges_e": {"H100": 0.6, "O101": -1.43, "O116": -1.42}, "homo_lumo_gap_eV": {"r²SCAN+rVV10": 5.14, "HSE06-D3(BJ)": 5.9}}], "positions_Å": {"the saddle": "O51 3.87 2.77 15.35; Hf55 4.34 4.55 16.46; O56 6.76 6.87 13.45; O61 8.29 4.71 14.75; O67 8.00 8.77 14.80; O70 6.20 5.37 16.34; Hf71 7.41 6.72 15.33; O72 5.29 2.91 17.43; O80 9.45 6.83 15.62; O81 3.31 5.16 14.85; O94 3.42 6.50 16.96; O96 2.56 3.78 17.29; O98 6.14 7.98 16.37; H100 6.28 5.42 17.36; O101 5.74 5.11 18.79; Si103 6.97 5.72 19.61; C104 7.38 3.11 20.73; C105 7.94 2.20 21.62; C106 8.98 2.60 22.45; C107 9.45 3.91 22.40; C108 8.86 4.81 21.53; C109 7.83 4.44 20.66; H110 6.57 2.80 20.08; H111 7.56 1.19 21.67; H112 9.42 1.89 23.14; H113 10.26 4.21 23.04; H114 9.21 5.84 21.53; C115 8.53 7.76 18.69; O116 8.01 6.44 18.54; H117 9.42 7.85 18.05; H118 7.79 8.50 18.38; H119 8.82 7.96 19.72; C120 5.85 6.73 21.83; O121 6.65 6.94 20.68; H122 4.80 6.58 21.57; H123 6.20 5.86 22.41; H124 5.92 7.62 22.47", "the surface after the step": "O44 5.67 4.21 13.93; O51 3.90 2.71 15.20; Hf55 4.62 4.60 16.02; O56 6.75 6.86 13.46; O61 8.32 4.67 14.73; O67 8.04 8.80 14.78; O70 6.33 5.44 16.41; Hf71 7.41 6.71 15.36; O72 5.42 3.05 17.29; O80 9.46 6.82 15.65; O81 3.22 5.17 14.66; O94 3.77 6.56 16.69; O96 2.71 3.94 17.10; O98 6.21 8.06 16.38"}, "notes_on_the_results": {"doubts": ["Its top has no imaginary vibration among the atoms that were moved, so it's very flat, or needs more of the face to move."]}}, {"sort": "loss of its tail with a proton of the face's", "equation": "C₈H₁₁O₂Si* + H* → C₆H₆ + C₂H₆O₂Si*", "reacting_bonds": {"where_the_path's_search_began": "with the proton of an OH bonded to two Hf, for the second molecule that was tried", "bonds_to_form": ["H100–C109"], "bonds_to_break": ["Si103–C109", "O70–H100"], "pairs_that_the_search_drew_together": ["Si103–O70"]}, "outcome": "One saddle was found on the path.", "doubts": ["Some of these results are doubtful; see the notes after them."], "values": [{"quantity": "energy of the highest saddle, from the surface before it", "eV": {"r²SCAN+rVV10": 1.74, "HSE06-D3(BJ)": 1.93, "optB88-vdW": 1.85, "rev-vdW-DF2": 1.78, "ωB97M-V": 1.84}, "agreement": "The slab's 5 methods with dispersion agree on the sign, and span 0.19 eV, or 11% of r²SCAN+rVV10's value."}, {"quantity": "reaction energy with all the products on the surface, from the surface before it", "eV": {"r²SCAN+rVV10": -0.4, "HSE06-D3(BJ)": -0.35, "optB88-vdW": -0.36, "rev-vdW-DF2": -0.36, "ωB97M-V": -0.5}, "agreement": "The slab's 5 methods with dispersion agree on the sign, and span 0.15 eV, or 38% of r²SCAN+rVV10's value."}, {"quantity": "reaction energy with the by-product in the gas, from the surface before it", "eV": {"r²SCAN+rVV10": -0.08, "HSE06-D3(BJ)": -0.02, "optB88-vdW": 0.06, "rev-vdW-DF2": -0.11, "ωB97M-V": -0.13}, "agreement": "The slab's 5 methods with dispersion disagree on the sign, and span 0.19 eV, about a value near zero."}, {"quantity": "desorption energy of the by-product, which includes the surface's relaxation afterwards, with no barrier searched for", "eV": {"r²SCAN+rVV10": 0.32, "HSE06-D3(BJ)": 0.33, "optB88-vdW": 0.43, "rev-vdW-DF2": 0.25, "ωB97M-V": 0.37}, "agreement": "The slab's 5 methods with dispersion agree on the sign, and span 0.18 eV, or 56% of r²SCAN+rVV10's value."}], "states": [{"state": "the saddle", "is": "a saddle", "energy_eV": 1.74, "lengths_Å": {"H100–C109": 1.33, "Si103–C109": 2.03, "O70–H100": 1.33, "Si103–O70": 1.92}, "angles_deg": {"Si103–C109–H100": 62, "O70–H100–C109": 150}, "imaginary_wavenumber_per_cm": 1181, "bonded_neighbours_Å": {"O70": "Si103 1.92, Hf71 2.15, Hf55 2.20", "H100": "C109 1.33, Si103 1.84", "Si103": "O101 1.61, O121 1.68, O116 1.70, O70 1.92, H100 1.84, C109 2.03", "C109": "H100 1.33, C108 1.40, C104 1.40, Si103 2.03"}, "bader_charges_e": {"O70": -1.38, "H100": 0.42, "Si103": 3.25, "C109": -0.61}, "gap_eV": {"r²SCAN+rVV10": 2.96, "HSE06-D3(BJ)": 3.97}, "dipole_e_Å": 1.0, "other_bonds_since_the_reactants": "Hf24–O51, Hf55–O98 and Hf79–O143 formed, and O51–Hf55 and Hf74–O165 parted"}, {"state": "the path's end", "is": "a minimum", "energy_eV": -0.4, "lengths_Å": {"H100–C109": 1.08, "Si103–C109": 4.65, "O70–H100": 4.25, "Si103–O70": 1.62}, "bonded_neighbours_Å": {"O70": "Si103 1.62, Hf71 2.13, Hf55 2.31", "H100": "C109 1.08", "Si103": "O101 1.59, O70 1.62, O121 1.63, O116 1.69, Hf55 2.84", "C109": "H100 1.08, C104 1.39, C108 1.39"}, "bader_charges_e": {"O70": -1.51, "H100": 0.03, "Si103": 3.3, "C109": -0.02}, "gap_eV": {"r²SCAN+rVV10": 3.56, "HSE06-D3(BJ)": 4.6}, "dipole_e_Å": 1.08, "other_bonds_since_the_reactants": "Hf24–O51, Hf55–O98, Hf55–Si103 and Hf79–O143 formed"}, {"state": "the surface after the step", "is": "a minimum", "lengths_Å": {"Si103–O70": 1.63}, "bonded_neighbours_Å": {"O70": "Si103 1.63, Hf71 2.14, Hf55 2.24", "Si103": "O101 1.59, O121 1.62, O70 1.63, O116 1.68, Hf55 2.82"}, "bader_charges_e": {"O70": -1.51, "Si103": 3.3}, "gap_eV": {"r²SCAN+rVV10": 3.63, "HSE06-D3(BJ)": 4.66}, "band_edges_from_the_vacuum_eV": {"r²SCAN+rVV10": {"highest_filled": -4.86, "lowest_empty": -1.23}, "HSE06-D3(BJ)": {"highest_filled": -5.52, "lowest_empty": -0.86}}, "dipole_e_Å": 1.02, "other_bonds_since_the_reactants": "Hf24–O51, Hf55–O98, Hf55–Si103 and Hf79–O143 formed"}], "notes_on_the_results": {"doubts": ["By the saddle, Hf24–O51 formed too. The energies include that.", "By the surface after the step, Hf79–O143 formed too. The energies include that."]}}], "rates": {"about": "Rates are by transition-state theory, from each named method's energies on r²SCAN+rVV10's structures, with a value for each temperature. The spread is the range of the methods' logarithms. rev-vdW-DF2 and optB88-vdW are close kin, so their agreement shows little. Gases are ideal, with their translation, rigid rotation, symmetry number and spin. Calculated vibrations are r²SCAN+rVV10's harmonic ones, of the whole molecule and of the surface's light atoms that it engages. A small imaginary one counts as real, and any under 50 cm⁻¹ is raised to that. Estimated vibrations come from a rule of ours, which turns a gas's rigid motions into soft vibrations and is fitted to calculated ones, so their prefactors are only typical ones. On 919 calculated states, most of them outside that fit, it misses the free energy's thermal part by 12% on average (about 13-fold in a rate at 280 °C), and by far more with bulky ligands, so it's shifted to match a like calculated state where there is one. Every site is taken to cover 0.2 nm², to match the calculated one, to ignore its neighbours and to trap each molecule that strikes it while it's empty. Desorption follows from that by detailed balance. “At once” marks a constant over kT/h, about 10¹³ s⁻¹, where this theory fails and no spread is given. A reaction's rate is how fast an unreacted site is converted for good, if that were its only reaction. A layer's group that leaves as a molecule counts as lost only once it's in the gas. Tunnelling, other conformers and a weakly bound molecule's free gliding are left out, so the spread isn't the whole error. These are single steps on an ideal face, and not rates of growth.", "celsius": [150, 250, 350, 450], "reactions": [{"equation": "C₈H₁₁O₃Si* + H* → C₈H₁₂O₃Si", "vibrations": "calculated and estimated", "over_its_transition_state": {"log10_prefactor_per_second_at_250_C": 13.0, "arrhenius_activation_energy_eV_at_250_C": {"r²SCAN+rVV10": 1.2, "rev-vdW-DF2": 1.07, "optB88-vdW": 1.11, "HSE06-D3(BJ)": 1.1, "ωB97M-V": 1.23}, "log10_rate_constant_per_second": {"r²SCAN+rVV10": [-1.3, 1.4, 3.3, 4.7], "rev-vdW-DF2": [0.3, 2.7, 4.4, 5.6], "optB88-vdW": [-0.2, 2.3, 4.0, 5.3], "HSE06-D3(BJ)": [-0.1, 2.4, 4.1, 5.3], "ωB97M-V": [-1.7, 1.1, 3.0, 4.4], "spread": [2.0, 1.6, 1.4, 1.2]}}, "log10_reverse_rate_constant_per_second": {"r²SCAN+rVV10": [6.8, 7.7, 8.3, 8.7], "rev-vdW-DF2": [7.2, 8.0, 8.6, 9.0], "optB88-vdW": [7.5, 8.2, 8.7, 9.1], "HSE06-D3(BJ)": [7.1, 8.0, 8.5, 8.9], "ωB97M-V": [7.0, 7.8, 8.4, 8.8], "spread": [0.7, 0.5, 0.4, 0.4]}, "desorption_of_its_by_product": {"log10_prefactor_per_second_at_250_C": 20.3, "arrhenius_activation_energy_eV_at_250_C": {"r²SCAN+rVV10": 1.31, "rev-vdW-DF2": 1.06, "optB88-vdW": 1.49, "HSE06-D3(BJ)": 1.4, "ωB97M-V": 1.43}, "log10_rate_constant_per_second": {"r²SCAN+rVV10": [4.7, 7.7, 9.7, 11.2], "rev-vdW-DF2": [7.6, 10.1, 11.7, 12.9], "optB88-vdW": [2.5, 5.9, 8.2, 9.8], "HSE06-D3(BJ)": [3.6, 6.8, 9.0, 10.5], "ωB97M-V": [3.2, 6.5, 8.7, 10.3], "spread": [5.1, 4.2, 3.5, 3.1]}}, "log10_rate_per_site_per_second_if_it_were_the_only_reaction": {"r²SCAN+rVV10": [-3.3, 1.2, 3.3, 4.7], "rev-vdW-DF2": [0.1, 2.7, 4.4, 5.6], "optB88-vdW": [-5.2, 0.0, 3.4, 5.2], "HSE06-D3(BJ)": [-3.6, 1.2, 4.0, 5.3], "ωB97M-V": [-5.5, -0.3, 2.8, 4.4], "spread": [5.6, 3.0, 1.6, 1.2]}}, {"equation": "C₈H₁₁O₂Si* + H* → C₆H₆ + C₂H₆O₂Si*", "vibrations": "calculated and estimated", "over_its_transition_state": {"log10_prefactor_per_second_at_250_C": 13.0, "log10_rate_constant_per_second": {"r²SCAN+rVV10": [-6.8, -3.0, -0.4, 1.5], "rev-vdW-DF2": [-7.2, -3.4, -0.7, 1.2], "optB88-vdW": [-8.0, -4.0, -1.3, 0.7], "HSE06-D3(BJ)": [-9.0, -4.8, -2.0, 0.1], "ωB97M-V": [-8.0, -4.0, -1.2, 0.8], "spread": [2.2, 1.8, 1.6, 1.4]}}, "log10_rate_per_site_per_second_if_it_were_the_only_reaction": {"r²SCAN+rVV10": [-6.8, -3.0, -0.4, 1.5], "rev-vdW-DF2": [-7.2, -3.4, -0.7, 1.2], "optB88-vdW": [-8.0, -4.0, -1.3, 0.7], "HSE06-D3(BJ)": [-9.0, -4.8, -2.0, 0.1], "ωB97M-V": [-8.0, -4.0, -1.2, 0.8], "spread": [2.2, 1.8, 1.6, 1.4]}}]}, "notes_on_the_results": {"doubts": ["The layer is crowded, in that its weakest molecule gains 0.6 eV less than a lone one in r²SCAN+rVV10. Any one molecule's loss can relieve that, so a fast loss may only thin the layer."]}, "run_times": ["r²SCAN+rVV10 relaxation, with the learned potential PET-MAD choosing the steps, 3 runs (144 to 168 atoms): 165 to 329 s each on 16 vCPUs (Intel Xeon).", "r²SCAN+rVV10 single point, with a search for lower electronic states, 11 runs (144 to 168 atoms): 171 to 1,051 s each on 16 vCPUs (AMD EPYC, Intel Xeon).", "search for the step's paths with the learned potential PET-MAD and D3(BJ), 2 runs (168 atoms): 5,524 to 11,312 s each on 32 vCPUs (AMD EPYC).", "r²SCAN+rVV10 search for saddles and their ends in the DFT code, with the learned potential PET-MAD choosing the steps, 2 runs (168 atoms): 1,951 to 2,055 s each on 16 vCPUs (AMD EPYC, Intel Xeon).", "r²SCAN+rVV10 relaxation of a molecule in the DFT code, with the learned potential PET-MAD choosing the steps (24 atoms): 80 s on 16 vCPUs (Intel Xeon).", "r²SCAN+rVV10 single point of a molecule in the DFT code, with a search for lower electronic states (24 atoms): 49 s on 16 vCPUs (AMD EPYC).", "rev-vdW-DF2 single point of a molecule in the DFT code, with a search for lower electronic states (24 atoms): 66 s on 16 vCPUs (Intel Xeon).", "optB88-vdW single point of a molecule in the DFT code, with a search for lower electronic states (24 atoms): 23 s on 16 vCPUs (AMD EPYC).", "HSE06-D3(BJ) single point of a molecule in the DFT code, with a search for lower electronic states (24 atoms): 45 s on 16 vCPUs (AMD EPYC).", "ωB97M-V single point of a molecule in the DFT code, with a search for lower electronic states (24 atoms): 253 s on 16 vCPUs (Intel Xeon).", "rev-vdW-DF2 single point, with a search for lower electronic states (168 atoms): 69 s on 16 vCPUs (AMD EPYC).", "optB88-vdW single point, with a search for lower electronic states (168 atoms): 70 s on 16 vCPUs (AMD EPYC).", "HSE06-D3(BJ) single point, with a search for lower electronic states (168 atoms): 969 s on 16 vCPUs (Intel Xeon).", "ωB97M-V single point, with a search for lower electronic states (168 atoms): 3,239 s on 16 vCPUs (Intel Xeon).", "rev-vdW-DF2 single points on 3 structures in the DFT code, with a search for lower electronic states (168 atoms): 548 s on 16 vCPUs (Intel Xeon).", "optB88-vdW single points on 3 structures in the DFT code, with a search for lower electronic states (168 atoms): 204 s on 16 vCPUs (AMD EPYC).", "HSE06-D3(BJ) single points on 3 structures in the DFT code, with a search for lower electronic states (168 atoms): 3,083 s on 16 vCPUs (Intel Xeon).", "ωB97M-V single points on 3 structures in the DFT code, with a search for lower electronic states (168 atoms): 6,068 s on 16 vCPUs (AMD EPYC).", "r²SCAN+rVV10 relaxation of a molecule in the DFT code, with the learned potential PET-MAD choosing the steps (12 atoms): 87 s on 8 vCPUs (Intel Xeon).", "r²SCAN+rVV10 single point of a molecule in the DFT code, with a search for lower electronic states (12 atoms): 111 s on 8 vCPUs (Intel Xeon).", "rev-vdW-DF2 single point of a molecule in the DFT code, with a search for lower electronic states (12 atoms): 54 s on 8 vCPUs (Intel Xeon).", "optB88-vdW single point of a molecule in the DFT code, with a search for lower electronic states (12 atoms): 54 s on 8 vCPUs (Intel Xeon).", "HSE06-D3(BJ) single point of a molecule in the DFT code, with a search for lower electronic states (12 atoms): 73 s on 8 vCPUs (Intel Xeon).", "ωB97M-V single point of a molecule in the DFT code, with a search for lower electronic states (12 atoms): 191 s on 8 vCPUs (Intel Xeon).", "rev-vdW-DF2 single points on 4 structures in the DFT code, with a search for lower electronic states (168 atoms): 389 s on 16 vCPUs (AMD EPYC).", "optB88-vdW single points on 4 structures in the DFT code, with a search for lower electronic states (168 atoms): 275 s on 16 vCPUs (AMD EPYC).", "HSE06-D3(BJ) single points on 4 structures in the DFT code, with a search for lower electronic states (168 atoms): 2,444 s on 16 vCPUs (AMD EPYC).", "ωB97M-V single points on 4 structures in the DFT code, with a search for lower electronic states (168 atoms): 22,642 s on 16 vCPUs (Intel Xeon).", "r²SCAN+rVV10 force constants by finite differences in the DFT code, 12 runs (24 to 168 atoms): 254 to 4,451 s each on 16 vCPUs (AMD EPYC, Intel Xeon)."]}